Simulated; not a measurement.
{"property": "binding energies and charge levels of a defect pair", "host": "wurtzite GaN", "formula": "GaN", "space_group": "P6_3mc", "defect": "Ge on a site of Ga next to an interstitial N", "symbol": "Ge_Ga–N_i", "method": "The defects' values and the gaps are calculated by DFT, and not measured. The main ones are the hybrid HSE06's, with r²SCAN's beside them where those were obtained. The program is the DFT code, a plane-wave PAW code, at 420 eV, with one mean-value k-point in each supercell. In every functional the cell is held at r²SCAN's lattice, and the host's sites and the distances between them are r²SCAN's. At each charge r²SCAN relaxed many starts in the small cell (sites, bonds made or broken, spins and random moves), and the best of those in the main cell. HSE06 then relaxed the best few at the charges that might be stable, with further starts where a carrier might settle on one atom. Charged cells have Kumagai and Oba's correction (Phys. Rev. B 89, 195205), by our own code, with the static permittivity. Band edges are the perfect crystal's in the same functional, a hybrid's from a coarse mesh plus r²SCAN's change to a fine one, and they aren't shifted to the measured gap. As a check of the size, r²SCAN's lowest structures were relaxed again in the large cell. There is no spin–orbit coupling, dispersion term or vibrational energy. Each run's spin is collinear and fixed. Open shells with no net spin were tried only on dangling bonds in a covalent crystal, or where some moments had turned over by themselves. Holes on separate anions were mostly tried only with parallel spins, so their net spin is undecided.", "known_error": "Against 60 measured levels of pairs, most of them in Si and none a deep one in an oxide, this method's HSE06 missed by 0.09 eV on average and by at most 0.42, so close levels or spins may be in the wrong order, and 14 of the 60 came out metastable or at or beyond a band's edge. Against 18 measured binding energies HSE06 missed by 0.21 eV on average and by at most 0.74, nearly always binding too strongly. Other functionals' values weren't checked against measurements. Levels in wide-gap oxides and nitrides are probably less sure, since they move with the share of exact exchange. The large cell moved about 95% of r²SCAN's levels and bindings by 0.09 eV or less, though it tends to move a layered host's further. Searching 61 defects again, with three times the random moves, found a lower state in HSE06 for 5 of them, by 0.2 to 0.5 eV, and at 7 of 183 stable charges.", "definitions": "The two parts are nearest neighbours of their kinds of site, and an interstitial lies beside its partner or on an atom beside it. A binding energy is the separate parts' energy less the pair's, so it's positive where they attract. At a fixed charge the parts share it in the cheapest way that their counted states allow, which may leave a hole (h⁺) or an electron (e⁻) to the crystal. At a given Fermi level each has its own stable charge, and electrons come and go at that level. A neutral defect is the lowest of its neutral state and its charged ones with their carriers given to the crystal, at the band's edge or self-trapped. Each charge has the lowest sites, shape and spin that were found for it, so a level may join states on unlike sites. Levels are thermodynamic. Stable charges, structures and unlabelled values are HSE06's. A level at or just beyond an edge is of a localised state, and may lie inside the real gap, above all where HSE06's is too narrow. Another functional's values are for the same charges, from its own valence band, and may lie outside its own gap. They're left out where no such state was obtained in it, or its lowest isn't counted. A state isn't counted if a carrier has over 30% of its weight spread on the far half of the atoms, so shallow, hydrogen-like levels are missing, and such a donor or acceptor shows as charged across the gap. Nor is one in which the host breaks down at an extreme charge, by joining its anions with more holes than the parts bring or by further atoms leaving their sites, though most that have a milder charge's shape do count, as do most pairs with v_O at +2. Such states weren't searched in full. A state's energy is its cell's less the perfect cell's, with its electrons exchanged at the valence band's top and no reservoir for its atoms. Its nearest atoms are in Å from its middle. An atom's moment is the spin in its share of the cell, which can be a neighbour's dangling bond's. A small v is a vacancy.", "notes_with_values_in_HSE06_unless_they_name_another_method": [], "band_gap_eV": {"HSE06": 3.2, "r2SCAN": 2.35}, "binding_energies": {"at_fixed_charge": [{"reaction": "Ge_Ga(+1) + N_i(+1) → Ge_Ga–N_i(+2)", "binding_eV": {"HSE06": -0.67, "r2SCAN": -0.65, "r2SCAN_in_the_large_cell": -0.64}}, {"reaction": "Ge_Ga(+1) + N_i(0) → Ge_Ga–N_i(+1)", "binding_eV": {"HSE06": 0.17, "r2SCAN": 0.18, "r2SCAN_in_the_large_cell": 0.18}}, {"reaction": "Ge_Ga(+1) + N_i(-1) → Ge_Ga–N_i(0)", "binding_eV": {"HSE06": 0.97, "r2SCAN": 0.94, "r2SCAN_in_the_large_cell": 0.94}}], "by_fermi_level_in_HSE06": [{"fermi_level": "the valence band's top", "reaction": "Ge_Ga(+1) + N_i(+3) + 2 e⁻ → Ge_Ga–N_i(+2)", "binding_eV": {"HSE06": -1.02}}, {"fermi_level": "mid-gap", "reaction": "Ge_Ga(+1) + N_i(+1) + e⁻ → Ge_Ga–N_i(+1)", "binding_eV": {"HSE06": -0.22}}, {"fermi_level": "the conduction band's bottom", "reaction": "Ge_Ga(+1) + N_i(-1) → Ge_Ga–N_i(0)", "binding_eV": {"HSE06": 0.97}}], "between_neutral_defects_in_HSE06": {"binding_eV": {"HSE06": 1.56}, "with_their_carriers_in_the_crystal": ["Ge_Ga(+1)"]}}, "stable_charges_in_HSE06": [2, 1, 0], "charge_transition_levels": [{"transition": "(+2/+1)", "above_valence_band_eV": {"HSE06": 1.15, "r2SCAN": 0.65, "r2SCAN_in_the_large_cell": 0.66}, "below_conduction_band_in_HSE06_eV": 2.05}, {"transition": "(+1/0)", "above_valence_band_eV": {"HSE06": 1.81, "r2SCAN": 1.28, "r2SCAN_in_the_large_cell": 1.29}, "below_conduction_band_in_HSE06_eV": 1.39}], "parts_alone": {"Ge_Ga": {"stable_charges_in_HSE06": [1], "charge_transition_levels": []}, "N_i": {"stable_charges_in_HSE06": [3, 2, 1, 0, -1], "charge_transition_levels": [{"transition": "(+3/+2)", "above_valence_band_eV": {"HSE06": 0.02, "r2SCAN": -0.53, "r2SCAN_in_the_large_cell": -0.51}, "below_conduction_band_in_HSE06_eV": 3.18}, {"transition": "(+2/+1)", "above_valence_band_eV": {"HSE06": 0.33, "r2SCAN": -0.17, "r2SCAN_in_the_large_cell": -0.16}, "below_conduction_band_in_HSE06_eV": 2.86}, {"transition": "(+1/0)", "above_valence_band_eV": {"HSE06": 1.99, "r2SCAN": 1.48, "r2SCAN_in_the_large_cell": 1.48}, "below_conduction_band_in_HSE06_eV": 1.2}, {"transition": "(0/-1)", "above_valence_band_eV": {"HSE06": 2.6, "r2SCAN": 2.05, "r2SCAN_in_the_large_cell": 2.05}, "below_conduction_band_in_HSE06_eV": 0.6}]}}, "states": [{"method": "HSE06", "charge": 4, "stable_for_fermi_levels_eV": null, "net_spin_μB": 0, "structure": "One Ge lies 0.92 Å from a 4-fold site of Ga, with 4 N at 1.84 to 2.06 Å and 3 Ga at 2.69 Å. One N lies 0.57 Å from a 4-fold site of N, with 1 N at 1.10 Å and 1 Ga at 2.30 Å. Those two atoms are 2.49 Å apart. Of the host's other atoms, these have drawn apart: Ga–N from 1.95 to 2.91 Å.", "energy_eV": {"HSE06": -893.423}, "of_which_Kumagai_Oba_correction_eV": 2.758}, {"method": "HSE06", "charge": 3, "stable_for_fermi_levels_eV": null, "net_spin_μB": 1, "structure": "One Ge lies 0.37 Å from a 4-fold site of Ga, with 4 N at 1.83 to 1.99 Å. One N lies 0.61 Å from a 4-fold site of N, with 1 N at 1.17 Å and 2 Ga at 2.15 to 2.21 Å. Those two atoms are 2.74 Å apart. Of the host's other atoms, these have drawn apart: Ga–N from 1.95 to 2.87 Å and Ga–N from 1.95 to 2.83 Å. Its largest moments, in μB, are 0.58 on N and 0.20 on N.", "energy_eV": {"HSE06": -893.735}, "of_which_Kumagai_Oba_correction_eV": 1.667}, {"method": "HSE06", "charge": 2, "stable_for_fermi_levels_eV": [0.0, 1.15], "net_spin_μB": 2, "structure": "One Ge lies 0.34 Å from a 4-fold site of Ga, with 4 N at 1.84 to 1.90 Å. One N lies 0.63 Å from a 4-fold site of N, with 1 N at 1.25 Å and 2 Ga at 1.98 Å. Those two atoms are 2.70 Å apart. Of the host's other atoms, these have drawn apart: Ga–N from 1.95 to 2.71 Å and Ga–N from 1.95 to 2.71 Å. Its largest moments, in μB, are 0.85 on N and 0.72 on N.", "energy_eV": {"HSE06": -894.013}, "of_which_Kumagai_Oba_correction_eV": 0.798, "nearest_atoms": ["N 0.27 -0.15 1.31", "Ge -0.27 0.15 -1.31", "N -0.59 0.34 0.55", "N -1.82 1.05 -1.73", "N 1.34 1.00 -1.63", "N -0.20 -1.66 -1.64", "Ga 1.69 1.14 1.76", "Ga -0.14 -2.04 1.76", "Ga -2.05 1.18 1.65"], "next_state_found": {"method": "HSE06", "higher_by_eV": {"HSE06": 0.05}, "net_spin_μB": 2, "structure": "One Ge lies 0.32 Å from a 4-fold site of Ga, with 4 N at 1.84 to 1.89 Å. One N lies 0.63 Å from a 4-fold site of N, with 1 N at 1.25 Å and 2 Ga at 1.98 to 1.99 Å. Those two atoms are 2.69 Å apart. Of the host's other atoms, these have drawn apart: Ga–N from 1.95 to 2.73 Å and Ga–N from 1.95 to 2.73 Å. Its largest moments, in μB, are 0.87 on N and 0.71 on N."}}, {"method": "HSE06", "charge": 1, "stable_for_fermi_levels_eV": [1.15, 1.81], "net_spin_μB": 1, "structure": "One Ge lies on a 4-fold site of Ga, with 4 N at 1.80 to 1.88 Å. One N lies 0.68 Å from a 4-fold site of N, with 1 N at 1.33 Å, 1 Ge at 1.80 Å and 1 Ga at 1.91 Å. Those two atoms are 1.80 Å apart. Of the host's other atoms, these have drawn apart: Ga–N from 1.95 to 2.64 Å. Its largest moments, in μB, are 0.52 on N and 0.28 on N.", "energy_eV": {"HSE06": -892.862}, "of_which_Kumagai_Oba_correction_eV": 0.229, "nearest_atoms": ["N 0.20 -0.05 0.88", "Ge -0.20 0.05 -0.88", "N -0.74 0.41 1.70", "N 1.37 -0.80 -1.39", "N -1.82 -0.75 -1.30", "N -0.27 1.89 -1.28", "Ga 1.56 -0.86 1.95", "Ga -0.31 2.20 2.14", "Ga -2.13 -0.82 2.05"], "next_state_found": {"method": "HSE06", "higher_by_eV": {"HSE06": 0.02}, "net_spin_μB": 1, "structure": "One Ge lies on a 4-fold site of Ga, with 4 N at 1.82 to 1.88 Å. One N lies 0.68 Å from a 4-fold site of N, with 1 N at 1.33 Å, 1 Ge at 1.82 Å and 1 Ga at 1.92 Å. Those two atoms are 1.82 Å apart. Of the host's other atoms, these have drawn apart: Ga–N from 1.95 to 2.62 Å. Its largest moments, in μB, are 0.48 on N and 0.32 on N."}}, {"method": "HSE06", "charge": 0, "stable_for_fermi_levels_eV": [1.81, 3.2], "net_spin_μB": 0, "structure": "One Ge lies on a 4-fold site of Ga, with 4 N at 1.75 to 1.89 Å. One N lies 0.72 Å from a 4-fold site of N, with 1 N at 1.42 Å and 2 Ga at 1.84 Å. Those two atoms are 2.75 Å apart. Of the host's other atoms, these have drawn apart: Ga–N from 1.95 to 2.66 Å and Ga–N from 1.95 to 2.66 Å.", "energy_eV": {"HSE06": -891.054}, "of_which_Kumagai_Oba_correction_eV": 0, "nearest_atoms": ["N -0.24 0.14 1.35", "Ge 0.24 -0.14 -1.35", "N 0.63 -0.36 0.35", "Ga -1.65 -1.02 1.55", "Ga 0.07 1.94 1.55", "N 1.78 -1.03 -1.93", "N -1.39 -0.96 -1.84", "N 0.14 1.69 -1.83", "Ga 0.12 -0.07 3.82", "Ga 1.95 -1.13 1.39"], "next_state_found": {"method": "HSE06", "higher_by_eV": {"HSE06": 0.11}, "net_spin_μB": 0, "structure": "One Ge lies on a 4-fold site of Ga, with 4 N at 1.77 to 1.88 Å. One N lies 0.76 Å from a 4-fold site of N, with 1 N at 1.42 Å, 1 Ge at 1.77 Å and 1 Ga at 1.87 Å. Those two atoms are 1.77 Å apart. Of the host's other atoms, these have drawn apart: Ga–N from 1.95 to 2.59 Å."}}], "search": {"charges_tried": [-2, -1, 0, 1, 2, 3, 4, 5, 6], "r2SCAN_relaxations_in_the_small_cell": 554, "r2SCAN_relaxations_in_the_main_cell": 70, "HSE06_relaxations": 23}, "host_crystal": {"lattice": "relaxed in r²SCAN", "primitive_cell_Å": ["3.1830 0.0000 0.0000", "-1.5915 2.7566 0.0000", "0.0000 0.0000 5.1833"], "atoms_Å": ["Ga 0.0000 1.8377 0.0001", "Ga 1.5915 0.9189 2.5917", "N 0.0000 1.8377 1.9530", "N 1.5915 0.9189 4.5447"], "static_permittivity_in_r2SCAN_xx_yy_zz": [9.6, 9.6, 10.6], "supercells": {"small": {"atoms": 72, "nearest_image_Å": 9.9}, "main": {"atoms": 156, "nearest_image_Å": 12.6, "matrix": [[3, -1, 1], [-2, -3, 2], [1, -2, -2]], "k_point": [0.23, 0.27, 0.25]}, "large": {"atoms": 312, "nearest_image_Å": 16.4}}}, "run_times": ["search of many r²SCAN relaxations, four at a time, in the small cell, 14 runs (72 to 73 atoms): 870 to 1,780 s each on 16 vCPUs (AMD EPYC).", "r²SCAN relaxation, in the main cell, 71 runs: 49 to 965 s each on 8 vCPUs (AMD EPYC, Intel Xeon).", "HSE06 band edges, in the primitive cell (4 atoms): 11 s on 32 vCPUs (AMD EPYC).", "r²SCAN band edges, in the primitive cell, 2 runs (4 atoms): 6 to 9 s each on 32 vCPUs (AMD EPYC).", "HSE06 relaxation, in the main cell, 24 runs: 6 to 31 s each on one H100.", "r²SCAN relaxation, in the large cell: 58 s on 32 vCPUs (AMD EPYC).", "r²SCAN relaxation, in the large cell, 3 runs: 6 to 11 s each on one H100."]}